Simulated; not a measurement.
{"formula": "Mg3AlSn2", "space_group": "Cmmm", "property": "Mössbauer parameters", "of": {"nucleus": "119Sn"}, "method": {"name": "r²SCAN", "program": "dft", "known_error": "In our tests its isomer shifts missed 27 measured ones by 0.12 mm/s on average, and its splittings were typically a quarter off, and too large for tin(II)."}, "notes": ["The parameters are for atoms at rest. Velocities are for the γ ray of 23.87 keV. The splitting has the sign of eQVzz, for the excited level's tabulated quadrupole moment Q of −132 mb (Stone, IAEA, INDC(NDS)-0833, 2021).", "The isomer shift is against CaSnO₃ or SnO₂, from the density at the nucleus by a straight line that is fitted to the measured shifts of 27 sites. How well it ranks similar crystals hasn't been tested.", "Spin–orbit coupling is left out, which can move the gradients at and beside Sn. In our tests it moved some heavy elements' by next to nothing, and Bi's in Bi₂Se₃ by over half.", "The remaining notes are on the crystal's structure and ground state.", "r²SCAN puts grey tin, the reference for Sn, about 0.1 eV per atom too far below white tin, the metal (against the real difference in Mehl et al., arXiv:2010.07168). So a metal's formation energy can be about 0.1 eV too high for each Sn atom, as our fit to measured intermetallics also finds, with a wide scatter. That changes its energy above the hull only where elemental Sn is a competing phase."], "structure": {"cell": {"a": 4.443, "b": 13.681, "c": 4.295}, "sites": [["Mg", "2a", 0, 0, 0], ["Mg", "4i", 0, 0.3362, 0], ["Al", "2c", 0.5, 0, 0.5], ["Sn", "4j", 0, 0.1568, 0.5]], "relaxed_in": "r²SCAN", "starting_structure": "a calculated one from the Alexandria database"}, "values": {"sites": {"Sn": {"isomer_shift_mm_per_s": 2.29, "quadrupole_splitting_mm_per_s": 0.9, "Vzz_1e21_V_per_m2": -10.5, "asymmetry": 0.4, "Vzz_axis": "along c"}}}, "ground_state": {"method": "r²SCAN", "program": "dft", "energy_above_hull_meV_per_atom": 147, "magnetic_order": "none"}, "notes_on_the_results": {"notes": ["By Löwdin's projections, Sn's valence shell holds 1.68 s and 3.42 p electrons, of which the p orbital along the axis of Vzz holds 1.37 electrons, and the two across it 1.03 each on average. These counts move charge from anions to cations, so they compare only between sites with like neighbours, and to about 0.03 electron. In our tests such counts followed large changes of a gradient, but not always those of about 10%. In a few test crystals an s electron was worth about +3.6 mm/s of shift, and a p electron −0.4."]}, "run_times": {"this_property": ["r²SCAN single point with electric field gradients, 2 runs (6 atoms): 10 s (1,536 k-points) and 11 s (3,200 k-points) on 16 vCPUs (AMD EPYC).", "r²SCAN single point (6 atoms, 672 k-points): 21 s on 4 vCPUs (Intel Xeon).", "Together these used 7.0 vCPU-minutes."]}}